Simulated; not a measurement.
{"formula": "Mg6Rh5Ir", "space_group": "Immm", "property": "relaxed structure and formation energy", "method": {"name": "r²SCAN", "program": "dft", "known_error": "On alloys and other crystals with few anions or none in our tests, it missed measured formation enthalpies by 0.05 eV per atom and volumes by 1.5% on average. Its competing phases and elements may have used any of our builds. Put on one zero, their energies agreed within 0.13 meV per atom in nine of ten, but about one magnetic run in fifty ended in another state."}, "notes": ["A learned potential took the relaxation's first steps, and DFT finished it. No distortion of lower symmetry was looked for, except any that an order of spins or orbitals brings, so the crystal may be unstable against one.", "The values with spin–orbit coupling rest on a further run, with no atom moved. All the others leave it out.", "The hull is built from a list of measured and predicted phases of these elements, in the same method. Most of those were relaxed by a learned potential and then loosely by DFT, which in a few left the potential's cell as it was.", "In our tests the cohesive energies of 22 transition metals missed by 0.4 eV per atom on average, and a compound carries its elements' errors in proportion.", "The states at the Fermi level are averaged over about 0.1 eV.", "A label such as Mg1 counts that element's sites, in the structure's order.", "The formation energy is relative to hcp Mg, fcc Rh and fcc Ir.", "Our list of phases has no other structure of this formula, so none was compared."], "structure": {"cell": {"a": 4.371, "b": 6.178, "c": 13.113}, "sites": [["Mg", "4g", 0, 0.2492, 0], ["Mg", "8l", 0, 0.2504, 0.3331], ["Rh", "2b", 0, 0.5, 0.5], ["Rh", "4i", 0, 0, 0.1672], ["Rh", "4j", 0.5, 0, 0.334], ["Ir", "2c", 0.5, 0.5, 0]], "relaxed_in": "r²SCAN", "before_relaxation": {"source": "a calculated one from the Alexandria database", "space_group": "Immm", "cell": {"a": 4.404, "b": 6.239, "c": 13.265}, "sites": [["Mg", "4g", 0, 0.249, 0], ["Mg", "8l", 0, 0.2504, 0.3332], ["Rh", "2b", 0, 0.5, 0.5], ["Rh", "4i", 0, 0, 0.1673], ["Rh", "4j", 0.5, 0, 0.3342], ["Ir", "2c", 0.5, 0.5, 0]]}}, "values": {"formation_energy_eV_per_atom": -0.439, "energy_above_hull_meV_per_atom": 16, "cohesive_energy_eV_per_atom": 4.16, "band_gap_eV": 0.0, "states_at_fermi_level_per_eV_per_atom": 0.48, "unenhanced_sommerfeld_coefficient_mJ_per_K2_per_mol_of_atoms": 1.14, "density_g_per_cm3": 8.0, "volume_Å3_per_atom": 14.76, "magnetic_order": "none", "formation_energy_with_spin_orbit_eV_per_atom": -0.432, "band_gap_with_spin_orbit_eV": 0.0, "states_at_fermi_level_with_spin_orbit_per_eV_per_atom": 0.55, "dimensions_of_bonding": 3, "is_polar": false, "nearest_neighbours_Å": {"Mg–Rh": 2.67, "Mg–Ir": 2.68}, "neighbours": {"Mg1": "6 Rh (4 at 2.67 and 2 at 2.68 Å), 2 Ir at 2.68 Å and 6 Mg (1 at 3.08, 4 at 3.09 and 1 at 3.10 Å)", "Mg2": "7 Rh (3 at 2.67 and 4 at 2.68 Å), 1 Ir at 2.68 Å and 6 Mg (1 at 3.08 and 5 at 3.09 Å)", "Rh1": "8 Mg (4 at 2.67 and 4 at 2.68 Å), 2 Ir at 3.09 Å and 4 Rh at 3.10 Å", "Rh2": "8 Mg (6 at 2.67 and 2 at 2.68 Å) and 6 Rh (4 at 3.09 and 2 at 3.10 Å)", "Rh3": "8 Mg (2 at 2.67 and 6 at 2.68 Å), 2 Ir at 3.08 Å and 4 Rh at 3.09 Å", "Ir": "8 Mg at 2.68 Å and 6 Rh (4 at 3.08 and 2 at 3.09 Å)"}, "lowest_mixture_of_other_formulas": [{"formula": "MgRh", "space_group": "Pm-3m", "share_of_atoms": 0.833, "formation_energy_eV_per_atom": -0.467, "structure_is_from": "the Materials Project"}, {"formula": "MgIr", "space_group": "Cmce", "share_of_atoms": 0.167, "formation_energy_eV_per_atom": -0.401, "structure_is_from": "the Materials Project"}], "energy_above_that_mixture_meV_per_atom": 16}, "notes_on_the_results": {"notes": ["No lower state came from starting with parallel spins."]}, "run_times": {"relaxation_and_ground_state": ["The learned potential PET-MAD, first guess at the structure, which DFT may not use (12 atoms): 11 s on 4 vCPUs (AMD EPYC).", "r²SCAN single point, 5 runs (12 atoms): from 9 s (200 k-points, light settings) to 26 s (480 k-points) on 4 vCPUs (AMD EPYC), summing to 87 s.", "r²SCAN relaxation, 2 runs (12 atoms, 4 steps): 9 s (240 k-points) and 15 s (480 k-points) on 16 vCPUs (AMD EPYC).", "r²SCAN single point with band energies (12 atoms, 243 k-points, bands at 220 k-points): 15 s on 16 vCPUs (AMD EPYC).", "r²SCAN single point with density of states (12 atoms, 135 k-points, 1,080-point k-mesh for the density of states): 10 s on 16 vCPUs (AMD EPYC).", "r²SCAN+SOC single point with density of states (12 atoms, 135 k-points, 1,080-point k-mesh for the density of states): 37 s on 16 vCPUs (AMD EPYC).", "Together these used 29 vCPU-minutes."]}}